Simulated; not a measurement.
{"formula": "V4GaAlN2", "space_group": "P-6m2", "property": "surface energy and work function", "of": {"face": "(1 0 -1 1)", "terminations": ["half a plane of N, with Ga at 0.21 Å beneath it as cut", "half a plane of N, with Al at 0.20 Å beneath it as cut"]}, "method": {"name": "r²SCAN on a slab", "program": "dft", "known_error": "In our r²SCAN tests on four faces of Fe and Ni, work functions were 0.25 to 1.0 eV too low, and Fe's mean surface energy matched measurement; other magnets' are untested."}, "notes": ["The slab was started in the crystal's magnetic order, and no other was tried at the face.", "The surface stress is rough: in our test on one face of a metal, it went from 0.8 to 1.9 N/m with the mesh and the thickness.", "The moments are sizes, for each element's outermost atoms, however deep those lie. Each is within a sphere whose radius is about 0.4 of its atom's shortest bond, so a change in that bond at the face changes the value by that alone.", "The cut leaves half of one plane on each side, and a face that ends in a whole plane can have very different values.", "The cut breaks 28.8 V–V (2.80 to 2.87 Å), 13.1 V–N (2.00 to 2.01 Å), 5.2 Al–Al (2.86 to 2.87 Å), 5.2 Ga–Ga (2.86 to 2.87 Å), 5.2 V–Al (2.73 Å) and 5.2 V–Ga (2.69 Å) bonds per nm², for the two new faces together.", "The slab's two sides differ, so its energy and stress are their means, and any pair of numbers is in the order of the terminations.", "The slab is bare and stoichiometric. A learned potential (PET-OMat) chose its cut and starting positions, from which r²SCAN relaxed it, with its middle held. A reconstruction may have been missed, and no other thickness was tried.", "The remaining notes are on the crystal's structure and ground state.", "r²SCAN can give a metal moments that are too large, or that the real one lacks, and can choose the wrong order."], "caution": "The crystal's structure or ground state is in some doubt; see the notes after the results.", "structure": {"cell": {"a": 2.862, "c": 13.137}, "sites": [["V", "2g", 0, 0, 0.3348], ["V", "2h", "1/3", "2/3", 0.1614], ["Ga", "1a", 0, 0, 0], ["Al", "1d", "1/3", "2/3", 0.5], ["N", "2i", "2/3", "1/3", 0.2478]], "relaxed_in": "r²SCAN", "starting_structure": "a calculated one, made by putting other elements into a structure from the Materials Project or the Crystallography Open Database and relaxing it with the learned potential PET-OMat", "slab": {"atoms": 80, "thickness_A": 12.2, "surface_cell": {"a": 5.71, "b": 13.45, "gamma": 83.8}}}, "values": {"mean_surface_energy_J_per_m2": 1.98, "work_function_eV": [4.28, 4.22], "mean_tensile_surface_stress_averaged_over_directions_N_per_m": 1.4, "outer_atoms_move_out_from_slab_middle_A": [{"N": -0.17}, {"N": -0.18}], "moment_within_spheres_of_topmost_atoms_μB": [{"V": 0.76}, {"V": 0.91}], "their_moment_within_spheres_in_the_crystal_μB": [{"V": 0.74}, {"V": 0.72}]}, "ground_state": {"method": "r²SCAN", "program": "dft", "energy_above_hull_meV_per_atom": 46, "magnetic_order": "antiferromagnetic"}, "notes_on_the_results": {"notes": ["Another cut of this face gives 1.92 J/m², as the mean of its two sides.", "The remaining notes are on the crystal's structure and ground state.", "In its magnetic order, a distortion strains the crystal by up to 0.3%, which is averaged out in the structure that is given."]}, "run_times": {"this_property": ["The learned potential PET-OMat, first guess at the structure, which DFT may not use (16 atoms): 12 s on 4 vCPUs (AMD EPYC).", "The learned potential PET-OMat, screening and relaxations of candidate slabs, 4 runs: from 78 s (at most 96 atoms, 1 face) to 3.9 min (at most 96 atoms, 9 faces) on 16 vCPUs, summing to 8.2 min.", "r²SCAN relaxation in a fixed cell, 4 runs (spin-polarised, cell with vacuum): from 30 s (16 atoms, 104 k-points, 4 steps) to 9.7 min (80 atoms, 21 k-points, 7 steps) on 16 vCPUs, summing to 13 min.", "r²SCAN single point, 4 runs (spin-polarised): from 46 s (16 atoms, 1,330 k-points) to 3.4 min (48 atoms, 95 k-points, cell with vacuum) on 16 vCPUs, summing to 9.2 min.", "r²SCAN single point, 2 runs (16 atoms, spin-polarised): 4.1 min (1,045 k-points) and 12 min (209 k-points, cell with vacuum) on 4 vCPUs.", "r²SCAN single point, 2 runs (spin-polarised, cell with vacuum): 8 s (32 atoms, 114 k-points) and 14 s (80 atoms, 50 k-points) on one H100 GPU.", "r²SCAN relaxation in a fixed cell (80 atoms, 21 k-points, spin-polarised, cell with vacuum, 6 steps): 12 min on 16 vCPUs (Intel Xeon).", "r²SCAN single point (80 atoms, 50 k-points, spin-polarised, cell with vacuum): 18 min on 16 vCPUs (Intel Xeon).", "Together these used 17 vCPU-hours and 22 s of an H100.", "These runs were for 5 cuts of its faces together."]}}